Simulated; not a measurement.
{"series": "A molecule breaks one of a surface atom's bonds (the proton's relay: none; the surface: Si₀.₅Ge₀.₅(100), with OH on each dimer's Si and H on its Ge, on alternate sides of the row; the site: 6; the bond: to OH; the atom's end groups: (OH); the atom's bonds to the solid: 3)", "what_changes": "the etchant", "about": "These values are gathered from the members' own records, and the series may have further members that aren't given here. A pair of members is compared in the methods that have both. The methods disagree on it if two put it in opposite orders, each by more than any stated margin, and it's otherwise too close to tell if one is within that margin. Signs are counted likewise. A percentage is null where the mean size is within the margin. Agreement between methods doesn't show that they're right.", "quantities": [{"quantity": "the barrier from the lowest earlier minimum on the surface to the saddle, in eV", "methods_and_checks": ["Plane-wave PAW DFT on slabs in VASP 6.6.1, with no zero-point terms. A learned potential proposed the structures, r²SCAN+rVV10 converged them, and any other method is a single point on those. Where 17 saddles from the same search were set against experiments, mostly for small molecules on silicon and metals, r²SCAN+rVV10's energy from the gas was off by 0.38 eV on average (70% of their mean size), and too low in 16. Against seven measured activation energies of eliminations from silanes, halodisilanes and germanes in the gas, r²SCAN+rVV10 with zero-point terms was off by 0.18 eV on average (8%), and missed our mark on the changes between like reactions (0.28 eV off, or about 100% of their mean size). On those molecules ωB97M-V (7%) and CCSD(T) (5%) met our marks. The highest step of one atom's removal didn't predict the measured activation energies of eight whole etches of Si and SiO₂, and missed our mark. Three of those, all by halogens or their atoms, had a stage for which no path to a stable product was found, and the other five were off by 0.8 eV on average (about 80%). These checks, and any counts of repeated searches, are from calculations in our DFT code, another code. The quickest 26 of 28 steps that were searched afresh in both codes had the same sort of outcome, though in one a search found only a part of the path. Their r²SCAN+rVV10 barriers and other energies differed by a mean 0.018 eV (under 2%), and by at most 0.05 eV but for two reaction energies (0.13 and 0.28 eV), whose searches probably found different products. The other 2 weren't compared. RPBE has no dispersion term, so can put a state that dispersion binds, as it does a large adsorbed molecule, far too high. The methods' agreement is therefore also counted without it. A value “on a cluster” is a hybrid's on the slab, corrected to the named method on a cluster that is cut from it, and so isn't independent of that hybrid's."], "members": [{"member": "HBr", "note": "Its own record lists a doubt.", "r²SCAN+rVV10": 0.65, "CCSD(T) on a cluster": 0.75, "HSE06-D3(BJ)": 0.62, "rev-vdW-DF2": 0.55, "RPBE": 0.75, "ωB97M-V on a cluster": 0.64}, {"member": "HCl", "note": "Its own record lists a doubt.", "r²SCAN+rVV10": 0.79, "CCSD(T) on a cluster": 0.91, "HSE06-D3(BJ)": 0.79, "rev-vdW-DF2": 0.69, "RPBE": 0.9, "ωB97M-V on a cluster": 0.79}, {"member": "HF", "note": "Its own record lists a doubt.", "r²SCAN+rVV10": 1.13, "CCSD(T) on a cluster": 1.31, "HSE06-D3(BJ)": 1.21, "rev-vdW-DF2": 1.03, "RPBE": 1.13, "ωB97M-V on a cluster": 1.17}], "agreement": {"margin": 0.03, "all methods but CCSD(T) on a cluster and RPBE and ωB97M-V on a cluster": {"on_each_member's_sign": {"agree": 3, "disagree": 0}, "on_each_pair's_order": {"agree": 3, "disagree": 0}}, "all methods": {"on_each_member's_sign": {"agree": 3, "disagree": 0}, "on_each_pair's_order": {"agree": 3, "disagree": 0}}, "HSE06-D3(BJ) against r²SCAN+rVV10": {"on_each_member's_sign": {"agree": 3, "disagree": 0}, "on_each_pair's_order": {"agree": 3, "disagree": 0}, "mean_difference": 0.0167, "mean_absolute_difference_as_percent_of_the_mean_size": 4.3, "mean_absolute_difference_in_changes_between_members_as_percent_of_their_mean_size": 22.9}, "rev-vdW-DF2 against r²SCAN+rVV10": {"on_each_member's_sign": {"agree": 3, "disagree": 0}, "on_each_pair's_order": {"agree": 3, "disagree": 0}, "mean_difference": -0.1, "mean_absolute_difference_as_percent_of_the_mean_size": 11.7, "mean_absolute_difference_in_changes_between_members_as_percent_of_their_mean_size": 0.0}, "CCSD(T) on a cluster against r²SCAN+rVV10": {"on_each_member's_sign": {"agree": 3, "disagree": 0}, "on_each_pair's_order": {"agree": 3, "disagree": 0}, "mean_difference": 0.133, "mean_absolute_difference_as_percent_of_the_mean_size": 15.6, "mean_absolute_difference_in_changes_between_members_as_percent_of_their_mean_size": 16.7}, "RPBE against r²SCAN+rVV10": {"on_each_member's_sign": {"agree": 3, "disagree": 0}, "on_each_pair's_order": {"agree": 3, "disagree": 0}, "mean_difference": 0.07, "mean_absolute_difference_as_percent_of_the_mean_size": 8.2, "mean_absolute_difference_in_changes_between_members_as_percent_of_their_mean_size": 22.9}, "ωB97M-V on a cluster against r²SCAN+rVV10": {"on_each_member's_sign": {"agree": 3, "disagree": 0}, "on_each_pair's_order": {"agree": 3, "disagree": 0}, "mean_difference": 0.01, "mean_absolute_difference_as_percent_of_the_mean_size": 1.9, "mean_absolute_difference_in_changes_between_members_as_percent_of_their_mean_size": 10.4}}}, {"quantity": "the largest rise on the whole way from the reactants to the products, any desorption included, in eV", "methods_and_checks": ["Plane-wave PAW DFT on slabs in VASP 6.6.1, with no zero-point terms. A learned potential proposed the structures, r²SCAN+rVV10 converged them, and any other method is a single point on those. Where 17 saddles from the same search were set against experiments, mostly for small molecules on silicon and metals, r²SCAN+rVV10's energy from the gas was off by 0.38 eV on average (70% of their mean size), and too low in 16. Against seven measured activation energies of eliminations from silanes, halodisilanes and germanes in the gas, r²SCAN+rVV10 with zero-point terms was off by 0.18 eV on average (8%), and missed our mark on the changes between like reactions (0.28 eV off, or about 100% of their mean size). On those molecules ωB97M-V (7%) and CCSD(T) (5%) met our marks. The highest step of one atom's removal didn't predict the measured activation energies of eight whole etches of Si and SiO₂, and missed our mark. Three of those, all by halogens or their atoms, had a stage for which no path to a stable product was found, and the other five were off by 0.8 eV on average (about 80%). These checks, and any counts of repeated searches, are from calculations in our DFT code, another code. The quickest 26 of 28 steps that were searched afresh in both codes had the same sort of outcome, though in one a search found only a part of the path. Their r²SCAN+rVV10 barriers and other energies differed by a mean 0.018 eV (under 2%), and by at most 0.05 eV but for two reaction energies (0.13 and 0.28 eV), whose searches probably found different products. The other 2 weren't compared. RPBE has no dispersion term, so can put a state that dispersion binds, as it does a large adsorbed molecule, far too high. The methods' agreement is therefore also counted without it. A value “on a cluster” is a hybrid's on the slab, corrected to the named method on a cluster that is cut from it, and so isn't independent of that hybrid's."], "members": [{"member": "HBr", "note": "Its own record lists a doubt.", "r²SCAN+rVV10": 0.65, "CCSD(T) on a cluster": 0.75, "HSE06-D3(BJ)": 0.62, "rev-vdW-DF2": 0.55, "RPBE": 0.75, "ωB97M-V on a cluster": 0.64}, {"member": "HCl", "note": "Its own record lists a doubt.", "r²SCAN+rVV10": 0.79, "CCSD(T) on a cluster": 0.91, "HSE06-D3(BJ)": 0.79, "rev-vdW-DF2": 0.69, "RPBE": 0.9, "ωB97M-V on a cluster": 0.79}, {"member": "HF", "note": "Its own record lists a doubt.", "r²SCAN+rVV10": 1.13, "CCSD(T) on a cluster": 1.31, "HSE06-D3(BJ)": 1.21, "rev-vdW-DF2": 1.03, "RPBE": 1.13, "ωB97M-V on a cluster": 1.17}], "agreement": {"margin": 0.03, "all methods but CCSD(T) on a cluster and RPBE and ωB97M-V on a cluster": {"on_each_member's_sign": {"agree": 3, "disagree": 0}, "on_each_pair's_order": {"agree": 3, "disagree": 0}}, "all methods": {"on_each_member's_sign": {"agree": 3, "disagree": 0}, "on_each_pair's_order": {"agree": 3, "disagree": 0}}, "HSE06-D3(BJ) against r²SCAN+rVV10": {"on_each_member's_sign": {"agree": 3, "disagree": 0}, "on_each_pair's_order": {"agree": 3, "disagree": 0}, "mean_difference": 0.0167, "mean_absolute_difference_as_percent_of_the_mean_size": 4.3, "mean_absolute_difference_in_changes_between_members_as_percent_of_their_mean_size": 22.9}, "rev-vdW-DF2 against r²SCAN+rVV10": {"on_each_member's_sign": {"agree": 3, "disagree": 0}, "on_each_pair's_order": {"agree": 3, "disagree": 0}, "mean_difference": -0.1, "mean_absolute_difference_as_percent_of_the_mean_size": 11.7, "mean_absolute_difference_in_changes_between_members_as_percent_of_their_mean_size": 0.0}, "CCSD(T) on a cluster against r²SCAN+rVV10": {"on_each_member's_sign": {"agree": 3, "disagree": 0}, "on_each_pair's_order": {"agree": 3, "disagree": 0}, "mean_difference": 0.133, "mean_absolute_difference_as_percent_of_the_mean_size": 15.6, "mean_absolute_difference_in_changes_between_members_as_percent_of_their_mean_size": 16.7}, "RPBE against r²SCAN+rVV10": {"on_each_member's_sign": {"agree": 3, "disagree": 0}, "on_each_pair's_order": {"agree": 3, "disagree": 0}, "mean_difference": 0.07, "mean_absolute_difference_as_percent_of_the_mean_size": 8.2, "mean_absolute_difference_in_changes_between_members_as_percent_of_their_mean_size": 22.9}, "ωB97M-V on a cluster against r²SCAN+rVV10": {"on_each_member's_sign": {"agree": 3, "disagree": 0}, "on_each_pair's_order": {"agree": 3, "disagree": 0}, "mean_difference": 0.01, "mean_absolute_difference_as_percent_of_the_mean_size": 1.9, "mean_absolute_difference_in_changes_between_members_as_percent_of_their_mean_size": 10.4}}}, {"quantity": "the saddle's energy from the gas, in eV", "methods_and_checks": ["Plane-wave PAW DFT on slabs in VASP 6.6.1, with no zero-point terms. A learned potential proposed the structures, r²SCAN+rVV10 converged them, and any other method is a single point on those. Where 17 saddles from the same search were set against experiments, mostly for small molecules on silicon and metals, r²SCAN+rVV10's energy from the gas was off by 0.38 eV on average (70% of their mean size), and too low in 16. Against seven measured activation energies of eliminations from silanes, halodisilanes and germanes in the gas, r²SCAN+rVV10 with zero-point terms was off by 0.18 eV on average (8%), and missed our mark on the changes between like reactions (0.28 eV off, or about 100% of their mean size). On those molecules ωB97M-V (7%) and CCSD(T) (5%) met our marks. The highest step of one atom's removal didn't predict the measured activation energies of eight whole etches of Si and SiO₂, and missed our mark. Three of those, all by halogens or their atoms, had a stage for which no path to a stable product was found, and the other five were off by 0.8 eV on average (about 80%). These checks, and any counts of repeated searches, are from calculations in our DFT code, another code. The quickest 26 of 28 steps that were searched afresh in both codes had the same sort of outcome, though in one a search found only a part of the path. Their r²SCAN+rVV10 barriers and other energies differed by a mean 0.018 eV (under 2%), and by at most 0.05 eV but for two reaction energies (0.13 and 0.28 eV), whose searches probably found different products. The other 2 weren't compared. RPBE has no dispersion term, so can put a state that dispersion binds, as it does a large adsorbed molecule, far too high. The methods' agreement is therefore also counted without it. A value “on a cluster” is a hybrid's on the slab, corrected to the named method on a cluster that is cut from it, and so isn't independent of that hybrid's."], "members": [{"member": "HBr", "note": "Its own record lists a doubt.", "r²SCAN+rVV10": 0.19, "CCSD(T) on a cluster": 0.36, "HSE06-D3(BJ)": 0.14, "rev-vdW-DF2": 0.1, "RPBE": 0.67, "ωB97M-V on a cluster": 0.24}, {"member": "HCl", "note": "Its own record lists a doubt.", "r²SCAN+rVV10": 0.32, "CCSD(T) on a cluster": 0.51, "HSE06-D3(BJ)": 0.32, "rev-vdW-DF2": 0.24, "RPBE": 0.77, "ωB97M-V on a cluster": 0.38}, {"member": "HF", "note": "Its own record lists a doubt.", "r²SCAN+rVV10": 0.42, "CCSD(T) on a cluster": 0.71, "HSE06-D3(BJ)": 0.57, "rev-vdW-DF2": 0.37, "RPBE": 0.78, "ωB97M-V on a cluster": 0.54}], "agreement": {"margin": 0.03, "all methods but CCSD(T) on a cluster and RPBE and ωB97M-V on a cluster": {"on_each_member's_sign": {"agree": 3, "disagree": 0}, "on_each_pair's_order": {"agree": 3, "disagree": 0}}, "all methods": {"on_each_member's_sign": {"agree": 3, "disagree": 0}, "on_each_pair's_order": {"agree": 2, "disagree": 0, "too_close_to_tell": 1}}, "HSE06-D3(BJ) against r²SCAN+rVV10": {"on_each_member's_sign": {"agree": 3, "disagree": 0}, "on_each_pair's_order": {"agree": 3, "disagree": 0}, "mean_difference": 0.0333, "mean_absolute_difference_as_percent_of_the_mean_size": 21.5, "mean_absolute_difference_in_changes_between_members_as_percent_of_their_mean_size": 87.0}, "rev-vdW-DF2 against r²SCAN+rVV10": {"on_each_member's_sign": {"agree": 3, "disagree": 0}, "on_each_pair's_order": {"agree": 3, "disagree": 0}, "mean_difference": -0.0733, "mean_absolute_difference_as_percent_of_the_mean_size": 23.7, "mean_absolute_difference_in_changes_between_members_as_percent_of_their_mean_size": 17.4}, "CCSD(T) on a cluster against r²SCAN+rVV10": {"on_each_member's_sign": {"agree": 3, "disagree": 0}, "on_each_pair's_order": {"agree": 3, "disagree": 0}, "mean_difference": 0.217, "mean_absolute_difference_as_percent_of_the_mean_size": 69.9, "mean_absolute_difference_in_changes_between_members_as_percent_of_their_mean_size": 52.2}, "RPBE against r²SCAN+rVV10": {"on_each_member's_sign": {"agree": 3, "disagree": 0}, "on_each_pair's_order": {"agree": 2, "disagree": 0, "too_close_to_tell": 1}, "mean_difference": 0.43, "mean_absolute_difference_as_percent_of_the_mean_size": 138.7, "mean_absolute_difference_in_changes_between_members_as_percent_of_their_mean_size": 52.2}, "ωB97M-V on a cluster against r²SCAN+rVV10": {"on_each_member's_sign": {"agree": 3, "disagree": 0}, "on_each_pair's_order": {"agree": 3, "disagree": 0}, "mean_difference": 0.0767, "mean_absolute_difference_as_percent_of_the_mean_size": 24.7, "mean_absolute_difference_in_changes_between_members_as_percent_of_their_mean_size": 30.4}}}, {"quantity": "the adsorption energy, in eV", "methods_and_checks": ["Plane-wave PAW DFT on slabs in VASP 6.6.1, with no zero-point terms. A learned potential proposed the structures, r²SCAN+rVV10 converged them, and any other method is a single point on those. Where 17 saddles from the same search were set against experiments, mostly for small molecules on silicon and metals, r²SCAN+rVV10's energy from the gas was off by 0.38 eV on average (70% of their mean size), and too low in 16. Against seven measured activation energies of eliminations from silanes, halodisilanes and germanes in the gas, r²SCAN+rVV10 with zero-point terms was off by 0.18 eV on average (8%), and missed our mark on the changes between like reactions (0.28 eV off, or about 100% of their mean size). On those molecules ωB97M-V (7%) and CCSD(T) (5%) met our marks. The highest step of one atom's removal didn't predict the measured activation energies of eight whole etches of Si and SiO₂, and missed our mark. Three of those, all by halogens or their atoms, had a stage for which no path to a stable product was found, and the other five were off by 0.8 eV on average (about 80%). These checks, and any counts of repeated searches, are from calculations in our DFT code, another code. The quickest 26 of 28 steps that were searched afresh in both codes had the same sort of outcome, though in one a search found only a part of the path. Their r²SCAN+rVV10 barriers and other energies differed by a mean 0.018 eV (under 2%), and by at most 0.05 eV but for two reaction energies (0.13 and 0.28 eV), whose searches probably found different products. The other 2 weren't compared. RPBE has no dispersion term, so can put a state that dispersion binds, as it does a large adsorbed molecule, far too high. The methods' agreement is therefore also counted without it. A value “on a cluster” is a hybrid's on the slab, corrected to the named method on a cluster that is cut from it, and so isn't independent of that hybrid's."], "members": [{"member": "HBr", "note": "Its own record lists a doubt.", "r²SCAN+rVV10": -0.46, "CCSD(T) on a cluster": -0.39, "HSE06-D3(BJ)": -0.48, "rev-vdW-DF2": -0.45, "RPBE": -0.09, "ωB97M-V on a cluster": -0.4}, {"member": "HCl", "note": "Its own record lists a doubt.", "r²SCAN+rVV10": -0.47, "CCSD(T) on a cluster": -0.4, "HSE06-D3(BJ)": -0.47, "rev-vdW-DF2": -0.45, "RPBE": -0.13, "ωB97M-V on a cluster": -0.41}, {"member": "HF", "note": "Its own record lists a doubt.", "r²SCAN+rVV10": -0.7, "CCSD(T) on a cluster": -0.6, "HSE06-D3(BJ)": -0.64, "rev-vdW-DF2": -0.67, "RPBE": -0.34, "ωB97M-V on a cluster": -0.63}], "agreement": {"margin": 0.03, "all methods but CCSD(T) on a cluster and RPBE and ωB97M-V on a cluster": {"on_each_member's_sign": {"agree": 3, "disagree": 0}, "on_each_pair's_order": {"agree": 2, "disagree": 0, "too_close_to_tell": 1}}, "all methods": {"on_each_member's_sign": {"agree": 3, "disagree": 0}, "on_each_pair's_order": {"agree": 2, "disagree": 0, "too_close_to_tell": 1}}, "HSE06-D3(BJ) against r²SCAN+rVV10": {"on_each_member's_sign": {"agree": 3, "disagree": 0}, "on_each_pair's_order": {"agree": 2, "disagree": 0, "too_close_to_tell": 1}, "mean_difference": 0.0133, "mean_absolute_difference_as_percent_of_the_mean_size": 4.9, "mean_absolute_difference_in_changes_between_members_as_percent_of_their_mean_size": 33.3}, "rev-vdW-DF2 against r²SCAN+rVV10": {"on_each_member's_sign": {"agree": 3, "disagree": 0}, "on_each_pair's_order": {"agree": 2, "disagree": 0, "too_close_to_tell": 1}, "mean_difference": 0.02, "mean_absolute_difference_as_percent_of_the_mean_size": 3.7, "mean_absolute_difference_in_changes_between_members_as_percent_of_their_mean_size": 8.3}, "CCSD(T) on a cluster against r²SCAN+rVV10": {"on_each_member's_sign": {"agree": 3, "disagree": 0}, "on_each_pair's_order": {"agree": 2, "disagree": 0, "too_close_to_tell": 1}, "mean_difference": 0.08, "mean_absolute_difference_as_percent_of_the_mean_size": 14.7, "mean_absolute_difference_in_changes_between_members_as_percent_of_their_mean_size": 12.5}, "RPBE against r²SCAN+rVV10": {"on_each_member's_sign": {"agree": 3, "disagree": 0}, "on_each_pair's_order": {"agree": 2, "disagree": 0, "too_close_to_tell": 1}, "mean_difference": 0.357, "mean_absolute_difference_as_percent_of_the_mean_size": 65.6, "mean_absolute_difference_in_changes_between_members_as_percent_of_their_mean_size": 12.5}, "ωB97M-V on a cluster against r²SCAN+rVV10": {"on_each_member's_sign": {"agree": 3, "disagree": 0}, "on_each_pair's_order": {"agree": 2, "disagree": 0, "too_close_to_tell": 1}, "mean_difference": 0.0633, "mean_absolute_difference_as_percent_of_the_mean_size": 11.7, "mean_absolute_difference_in_changes_between_members_as_percent_of_their_mean_size": 4.2}}}, {"quantity": "the reaction energy, in eV", "methods_and_checks": ["Plane-wave PAW DFT on slabs in VASP 6.6.1, with no zero-point terms. A learned potential proposed the structures, r²SCAN+rVV10 converged them, and any other method is a single point on those. Where 17 saddles from the same search were set against experiments, mostly for small molecules on silicon and metals, r²SCAN+rVV10's energy from the gas was off by 0.38 eV on average (70% of their mean size), and too low in 16. Against seven measured activation energies of eliminations from silanes, halodisilanes and germanes in the gas, r²SCAN+rVV10 with zero-point terms was off by 0.18 eV on average (8%), and missed our mark on the changes between like reactions (0.28 eV off, or about 100% of their mean size). On those molecules ωB97M-V (7%) and CCSD(T) (5%) met our marks. The highest step of one atom's removal didn't predict the measured activation energies of eight whole etches of Si and SiO₂, and missed our mark. Three of those, all by halogens or their atoms, had a stage for which no path to a stable product was found, and the other five were off by 0.8 eV on average (about 80%). These checks, and any counts of repeated searches, are from calculations in our DFT code, another code. The quickest 26 of 28 steps that were searched afresh in both codes had the same sort of outcome, though in one a search found only a part of the path. Their r²SCAN+rVV10 barriers and other energies differed by a mean 0.018 eV (under 2%), and by at most 0.05 eV but for two reaction energies (0.13 and 0.28 eV), whose searches probably found different products. The other 2 weren't compared. RPBE has no dispersion term, so can put a state that dispersion binds, as it does a large adsorbed molecule, far too high. The methods' agreement is therefore also counted without it. A value “on a cluster” is a hybrid's on the slab, corrected to the named method on a cluster that is cut from it, and so isn't independent of that hybrid's."], "members": [{"member": "HBr", "note": "Its own record lists a doubt.", "r²SCAN+rVV10": -0.31, "CCSD(T) on a cluster": -0.36, "HSE06-D3(BJ)": -0.46, "rev-vdW-DF2": -0.35, "RPBE": -0.28, "ωB97M-V on a cluster": -0.36}, {"member": "HCl", "note": "Its own record lists a doubt.", "r²SCAN+rVV10": -0.23, "CCSD(T) on a cluster": -0.25, "HSE06-D3(BJ)": -0.33, "rev-vdW-DF2": -0.26, "RPBE": -0.23, "ωB97M-V on a cluster": -0.26}, {"member": "HF", "note": "Its own record lists a doubt.", "r²SCAN+rVV10": -0.4, "CCSD(T) on a cluster": -0.37, "HSE06-D3(BJ)": -0.35, "rev-vdW-DF2": -0.37, "RPBE": -0.45, "ωB97M-V on a cluster": -0.39}], "agreement": {"margin": 0.03, "all methods but CCSD(T) on a cluster and RPBE and ωB97M-V on a cluster": {"on_each_member's_sign": {"agree": 3, "disagree": 0}, "on_each_pair's_order": {"agree": 1, "disagree": 1, "too_close_to_tell": 1}}, "all methods": {"on_each_member's_sign": {"agree": 3, "disagree": 0}, "on_each_pair's_order": {"agree": 1, "disagree": 1, "too_close_to_tell": 1}}, "HSE06-D3(BJ) against r²SCAN+rVV10": {"on_each_member's_sign": {"agree": 3, "disagree": 0}, "on_each_pair's_order": {"agree": 1, "disagree": 1, "too_close_to_tell": 1}, "mean_difference": -0.0667, "mean_absolute_difference_as_percent_of_the_mean_size": 31.9, "mean_absolute_difference_in_changes_between_members_as_percent_of_their_mean_size": 117.6}, "rev-vdW-DF2 against r²SCAN+rVV10": {"on_each_member's_sign": {"agree": 3, "disagree": 0}, "on_each_pair's_order": {"agree": 2, "disagree": 0, "too_close_to_tell": 1}, "mean_difference": -0.0133, "mean_absolute_difference_as_percent_of_the_mean_size": 10.6, "mean_absolute_difference_in_changes_between_members_as_percent_of_their_mean_size": 41.2}, "CCSD(T) on a cluster against r²SCAN+rVV10": {"on_each_member's_sign": {"agree": 3, "disagree": 0}, "on_each_pair's_order": {"agree": 2, "disagree": 0, "too_close_to_tell": 1}, "mean_difference": -0.0133, "mean_absolute_difference_as_percent_of_the_mean_size": 10.6, "mean_absolute_difference_in_changes_between_members_as_percent_of_their_mean_size": 47.1}, "RPBE against r²SCAN+rVV10": {"on_each_member's_sign": {"agree": 3, "disagree": 0}, "on_each_pair's_order": {"agree": 3, "disagree": 0}, "mean_difference": -0.00667, "mean_absolute_difference_as_percent_of_the_mean_size": 8.5, "mean_absolute_difference_in_changes_between_members_as_percent_of_their_mean_size": 47.1}, "ωB97M-V on a cluster against r²SCAN+rVV10": {"on_each_member's_sign": {"agree": 3, "disagree": 0}, "on_each_pair's_order": {"agree": 2, "disagree": 0, "too_close_to_tell": 1}, "mean_difference": -0.0233, "mean_absolute_difference_as_percent_of_the_mean_size": 9.6, "mean_absolute_difference_in_changes_between_members_as_percent_of_their_mean_size": 35.3}}}]}